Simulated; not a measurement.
{"formula": "BiMg30FeO32", "space_group": "P4/mmm", "property": "relaxed structure and formation energy", "method": {"name": "r²SCAN+U (U = 2.5 eV on Fe)", "program": "dft", "known_error": "On oxides and halides with a U in our tests, it missed measured formation enthalpies by 0.03 eV per atom and volumes by 1% on average. Its competing phases and elements may have used any of our builds. Put on one zero, their energies agreed within 0.13 meV per atom in nine of ten, but about one magnetic run in fifty ended in another state."}, "notes": ["A learned potential took the relaxation's first steps, and DFT finished it. No distortion of lower symmetry was looked for, except any that an order of spins or orbitals brings, so the crystal may be unstable against one.", "The values with spin–orbit coupling rest on a further run, with no atom moved and the spins started along c. All the others leave it out.", "The hull is built from a list of measured and predicted phases of these elements, in the same method. Most of those were relaxed by a learned potential and then loosely by DFT, which in a few left the potential's cell as it was.", "The energies of the metals with a U, and of O₂, F₂ and Cl₂, each have a shift that is fitted to measured formation enthalpies.", "A label such as Mg1 counts that element's sites, in the structure's order.", "The formation energy is relative to rhombohedral Bi, hcp Mg, Fe's fitted energy and O₂'s fitted energy.", "In our tests on oxides, the gap in r²SCAN with a U missed measured ones by 0.5 eV on average, and was about as often too wide as too narrow.", "With spin–orbit coupling a gap in r²SCAN+U is usually too narrow, so it needn't be nearer the real one than the gap without.", "r²SCAN+U can choose the wrong magnetic order, or give one to a crystal that really has none."], "caution": "Some of these results are doubtful; see the notes after them.", "values": {"formation_energy_eV_per_atom": -2.85, "energy_above_hull_meV_per_atom": 92, "band_gap_eV": 1.2, "density_g_per_cm3": 4.05, "volume_Å3_per_atom": 9.65, "magnetic_order": "ferromagnetic", "kind_of_order_is_decided_in_this_method": false, "net_moment_μB_per_formula_unit": 3.0, "formation_energy_with_spin_orbit_eV_per_atom": -2.843, "band_gap_with_spin_orbit_eV": 0.78, "dimensions_of_bonding": 3, "is_polar": false, "nearest_neighbours_Å": {"Mg–O": 1.98, "Fe–O": 2.24, "Bi–O": 2.26}, "neighbours": {"Bi": "6 O (4 at 2.26 and 2 at 2.28 Å) [BiO₆ octahedron]", "Mg1, Mg2 and Mg3": "6 O at 1.98 to 2.14 Å [MgO₆ octahedron]", "Mg4": "6 O (2 at 2.00, 2 at 2.02 and 2 at 2.17 Å) [MgO₆ octahedron]", "Mg5, Mg6, Mg7 and Mg8": "6 O at 2.05 to 2.22 Å [MgO₆ octahedron, angles 83 to 101°]", "Fe": "6 O (4 at 2.24 and 2 at 2.25 Å) [FeO₆ octahedron]", "O1 and O4": "5 Mg at 1.98 to 2.22 Å and 1 Bi at 2.26 to 2.28 Å", "O2 and O6": "5 Mg at 2.01 to 2.12 Å and 1 Fe at 2.24 to 2.25 Å", "O3, O5, O7 and O8": "6 Mg at 2.06 to 2.17 Å"}, "shortest_distances_of_other_pairs_Å": {"Mg–Fe": 2.88, "Mg–Mg": 2.92, "Bi–Mg": 3.1}, "lowest_mixture_of_other_formulas": [{"formula": "MgO", "space_group": "Fm-3m", "share_of_atoms": 0.922, "formation_energy_eV_per_atom": -3.047, "structure_is_from": "the Materials Project"}, {"formula": "MgFe2O4", "space_group": "P4_122", "share_of_atoms": 0.055, "formation_energy_eV_per_atom": -2.111, "structure_is_from": "the Materials Project"}, {"formula": "Bi2O3", "space_group": "P2_1/c", "share_of_atoms": 0.013, "formation_energy_eV_per_atom": -1.373, "structure_is_from": "the Materials Project"}, {"formula": "Bi", "share_of_atoms": 0.01}], "energy_above_that_mixture_meV_per_atom": 92}, "structure": {"cell": {"a": 8.519, "c": 8.512}, "sites": [["Bi", "1a", 0, 0, 0], ["Mg", "1b", 0, 0, 0.5], ["Mg", "1d", 0.5, 0.5, 0.5], ["Mg", "2e", 0, 0.5, 0.5], ["Mg", "2f", 0, 0.5, 0], ["Mg", "4j", 0.2606, 0.2606, 0], ["Mg", "4k", 0.2519, 0.2519, 0.5], ["Mg", "8s", 0.2584, 0, 0.2567], ["Mg", "8t", 0.2532, 0.5, 0.249], ["Fe", "1c", 0.5, 0.5, 0], ["O", "2g", 0, 0, 0.2673], ["O", "2h", 0.5, 0.5, 0.2641], ["O", "4i", 0, 0.5, 0.2547], ["O", "4l", 0.2657, 0, 0], ["O", "4m", 0.2515, 0, 0.5], ["O", "4n", 0.2375, 0.5, 0], ["O", "4o", 0.2483, 0.5, 0.5], ["O", "8r", 0.2492, 0.2492, 0.2493]], "relaxed_in": "r²SCAN+U (U = 2.5 eV on Fe)", "before_relaxation": {"source": "a calculated one from the Materials Project", "space_group": "P4/mmm", "cell": {"a": 8.612, "c": 8.628}, "sites": [["Bi", "1a", 0, 0, 0], ["Mg", "1b", 0, 0, 0.5], ["Mg", "1d", 0.5, 0.5, 0.5], ["Mg", "2e", 0, 0.5, 0.5], ["Mg", "2f", 0, 0.5, 0], ["Mg", "4j", 0.2591, 0.2591, 0], ["Mg", "4k", 0.2518, 0.2518, 0.5], ["Mg", "8s", 0.2584, 0, 0.2569], ["Mg", "8t", 0.2543, 0.5, 0.2484], ["Fe", "1c", 0.5, 0.5, 0], ["O", "2g", 0, 0, 0.2669], ["O", "2h", 0.5, 0.5, 0.2669], ["O", "4i", 0, 0.5, 0.2537], ["O", "4l", 0.2657, 0, 0], ["O", "4m", 0.251, 0, 0.5], ["O", "4n", 0.2392, 0.5, 0], ["O", "4o", 0.2474, 0.5, 0.5], ["O", "8r", 0.2486, 0.2486, 0.2488]]}}, "notes_on_the_results": {"notes": ["Through its 6 O, Bi shares edges with 12 Mg, and corners with 6 Mg. Through its 6 O, each Mg shares edges with 0 to 1 Bi, 10 to 12 Mg and 0 to 1 Fe, and corners with 0 to 2 Bi, 2 to 6 Mg (Mg–O–Mg 169 to 180°) and 0 to 2 Fe. Through its 6 O, Fe shares edges with 12 Mg, and corners with 6 Mg.", "No other structure of this formula was found to lie lower.", "The magnetic order is undecided, since the lowest states are too close to rank with confidence. The spins lie 8.5 Å or more apart and hardly couple, so they would be paramagnetic at all but the lowest temperatures.", "Occupations of the d shells' natural orbitals, out of 1 for each spin, with U = 2.5 eV on Fe: Fe, majority 1.00, 0.99 × 2, 0.98 × 2 and minority 0.96 × 2, 0.05 × 2, 0.02.", "The electrons with a U may settle in several states, and this is the lowest that a search found in this cell. The orbitals with a U have less symmetry than the starting structure, and the atoms were free to follow.", "Whether the band gap is direct is left open, since the calculated cell is nearly 32 copies of a smaller one, whose bands it folds together.", "Its band edges weren't searched for again with spin–orbit coupling, so its gap with that may be too wide."]}, "run_times": {"relaxation_and_ground_state": ["The learned potential PET-OMat, first guess at the structure, which DFT may not use (64 atoms): 12 s on 4 vCPUs (AMD EPYC).", "r²SCAN+U single point (64 atoms, 3×3×3 k-mesh, spin-polarised): 43 s on 16 vCPUs (Intel Xeon).", "r²SCAN+U search for the lowest filling of the orbitals (64 atoms, 4 k-points, spin-polarised, light settings): 14 min on 16 vCPUs (Intel Xeon).", "r²SCAN+U search for the lowest filling of the orbitals (64 atoms, 4 k-points, spin-polarised, light settings): 81 s on 4 vCPUs (Intel Xeon).", "r²SCAN+U single point, 17 runs: from 15 s (64 atoms, 16 k-points, light settings) to 4.9 min (128 atoms, 18 k-points, spin-polarised, light settings) on 16 vCPUs, summing to 30 min.", "r²SCAN+U relaxation, 5 runs (spin-polarised): from 99 s (64 atoms, 36 k-points, 5 steps) to 4.8 min (128 atoms, 48 k-points, 2 steps) on 16 vCPUs, summing to 17 min.", "r²SCAN+U single point with band energies, 3 runs (64 atoms, spin-polarised): from 37 s (12 k-points, bands at 11 k-points) to 3.4 min (96 k-points, bands at 47 k-points) on 16 vCPUs (Intel Xeon), summing to 5.8 min.", "r²SCAN+U+SOC single point with band energies (64 atoms, 12 k-points, bands at 11 k-points): 2.5 min on 16 vCPUs (Intel Xeon).", "Together these used 19 vCPU-hours."]}}